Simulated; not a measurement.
{"material": "amorphous SiO₂/largely crystalline HfO₂ with an oxide layer of 50% B and 50% Ce", "family": "dipole layers between amorphous silica and largely crystalline hafnia", "design": {"dopant": "B", "codopant": "Ce", "share": 50}, "added_cations_1e14_per_cm2": {"B": 3.63, "Ce": 3.63}, "method": "Learned potentials made this structure. NEP89 quenched the two films, and PET-MAD relaxed them, and then, with every mass set to 25 u, melted the middle of the stack at 5000 K, held it at 3200 K for 4.5 ps, cooled it to 1400 K in 9 ps and then to 100 K, and relaxed it. r²SCAN at 500 eV (PAW, Γ point, dipole correction) then relaxed it for up to 12 steps, towards 0.12 eV/Å. Atoms tagged 0 stayed where the potentials put them, and those tagged 2 moved as one body. The undoped stacks' and crystalline oxides' values were calculated beforehand in the DFT code, with the same PAW files. A threshold shift is the vacuum step of a blank, which is the same stack with a layer of HfO₂, less this stack's.", "check_against_measurements": "This method missed its check: for six elements, differences between mean shifts were 0.32 V off, where 0.25 was allowed and predicting no change gives 0.44. That supports a large change's direction, and not its size. The other quantities are unchecked. No measured shift was compared for B. No measured shift was compared for Ce.", "limits": "There is no silicon channel, gate metal or fixed charge, and the layer was put at the interface by hand. The potentials have no explicit long-range electrostatics. PET-MAD's energies favour large dipoles more than r²SCAN's do, so it probably exaggerates differences between layers. The slab's free faces can set its gap. The melt's height is fixed by an assumed volume for each oxide, which the added thickness mostly repeats.", "note": "This is one small glass. Its step scatters from glass to glass by 0.6 to 1.2 V, depending on the layer, so only the mean of many is a prediction. A state's shares are as the DFT code divides it among the atoms, and another division would give other shares.", "zero_of_the_shifts": "The blank only adds HfO₂ to HfO₂, which should shift nothing, yet its vacuum step lies 0.26 ± 0.05 V from that of the stack with no layer, for an unknown cause. So the zero of these shifts is unsure by about that much, and those from the blank were mostly more negative than the measured ones.", "threshold_shift_of_all_cells_V": {"mean": -0.518, "standard_error": 0.064, "cells": 124, "mean_from_the_stack_with_no_layer": -0.257}, "r2SCAN": {"vacuum_step_hafnia_less_silica_eV": -1.711, "slab_gap_eV": 0.94, "highest_filled_state_shares": {"O": 0.94, "Si": 0.02, "Hf": 0.01, "Ce": 0.03, "B": 0.0}, "lowest_empty_state_shares": {"O": 0.04, "Si": 0.0, "Hf": 0.0, "Ce": 0.96, "B": 0.0}, "threshold_shift_V": 0.088, "largest_force_left_eV_per_angstrom": 0.297, "dopants": {"B": {"effective_coordination_number": 2.97, "oxygen_bond_angstrom": 1.374, "share_of_its_oxygens_on_Si": 0.3, "share_of_its_oxygens_on_Hf": 0.3}, "Ce": {"effective_coordination_number": 4.82, "oxygen_bond_angstrom": 2.24, "share_of_its_oxygens_on_Si": 0.42, "share_of_its_oxygens_on_Hf": 0.63}}, "Si_O_Si_bridges": 42, "oxygens_on_one_Si": 12, "O_O_bonds": 0}, "structure_from_the_learned_potentials": {"cell_angstrom": [10.5, 10.5, 29.0], "elements": "O Si O Si O O O Si Si Si Si O O O O O O O Si O O O O O O O O Si Si O O O Si Si Si Si O O O O O Si O Si Si O O Si O O O Si Si Si O O Si O O O O O O O O O O Si Si O O Si O O O O Hf O Hf O Hf O O O O O O O Hf O O O O Hf O Hf Hf Hf Hf Hf O O O O O O O O Hf Hf O O O O O O O O Hf Hf O O Hf O Hf O O Hf O Hf O Hf O O Hf O Hf O Hf Hf O Hf O O Ce O Ce O O O O O B Ce Ce O O O O O B B B O O O", "tags": "1110001101110111100011001101110100101100111100011110000000010000010000011221121111111212211212212211222212111121112221121222222221121121221211221111111111111111111111", "positions_angstrom": [[2.468, 4.707, 17.829], [4.272, 2.145, 12.03], [7.026, 2.701, 9.908], [8.991, 2.382, 6.365], [5.299, 9.043, 7.264], [9.316, 6.219, 5.279], [4.866, 0.742, 12.596], [9.456, 1.515, 11.062], [4.609, 7.704, 7.847], [0.275, 4.358, 10.388], [7.173, 3.13, 11.474], [1.868, 10.302, 10.219], [9.418, 9.768, 7.626], [10.32, 0.325, 11.716], [6.902, 5.674, 9.66], [2.099, 8.6, 14.361], [4.278, 5.128, 9.626], [3.86, 3.095, 8.152], [1.38, 1.75, 6.724], [6.755, 5.609, 5.271], [3.505, 3.059, 13.135], [4.885, 7.605, 9.433], [10.026, 8.776, 5.278], [5.055, 3.831, 6.012], [7.935, 4.495, 11.889], [8.776, 0.8, 9.78], [8.08, 2.36, 7.719], [5.416, 6.193, 10.084], [9.159, 5.222, 12.707], [8.881, 6.824, 12.68], [10.437, 7.407, 7.477], [8.255, 2.007, 12.074], [5.292, 5.45, 5.945], [2.692, 6.386, 6.296], [2.718, 0.949, 9.478], [8.342, 5.941, 8.905], [5.372, 6.352, 11.67], [9.67, 5.298, 9.589], [0.071, 2.704, 6.637], [8.96, 0.892, 5.66], [1.765, 4.36, 9.682], [0.638, 9.613, 10.974], [9.216, 4.704, 14.262], [8.676, 8.043, 13.748], [9.948, 10.167, 6.128], [8.339, 5.241, 7.464], [8.464, 3.611, 5.446], [7.584, 1.508, 8.966], [5.636, 6.439, 13.982], [1.133, 8.663, 12.179], [0.082, 4.922, 11.919], [4.161, 2.634, 6.63], [5.199, 0.071, 7.779], [8.218, 5.172, 5.845], [0.951, 0.298, 6.126], [2.693, 2.35, 5.958], [10.4, 7.28, 5.846], [2.547, 5.174, 7.389], [3.906, 0.121, 8.757], [10.317, 8.721, 9.888], [8.208, 7.57, 8.745], [5.4, 6.366, 7.312], [3.919, 6.022, 5.262], [6.625, 0.3, 8.487], [1.715, 1.569, 8.287], [3.371, 1.916, 10.645], [4.995, 1.237, 6.653], [9.597, 8.398, 8.476], [3.162, 4.442, 8.717], [3.12, 7.67, 7.19], [1.366, 6.71, 5.444], [2.646, 6.049, 16.888], [7.65, 3.07, 16.836], [1.809, 9.655, 23.734], [1.81, 6.158, 23.738], [3.761, 7.544, 12.959], [3.702, 4.266, 19.52], [1.807, 2.655, 23.735], [5.873, 7.392, 15.801], [7.609, 4.084, 19.358], [9.554, 4.54, 19.57], [4.016, 5.986, 15.992], [3.064, 6.108, 19.939], [0.445, 0.964, 17.978], [2.818, 7.491, 17.712], [4.214, 4.408, 21.725], [5.585, 7.726, 18.036], [9.464, 4.413, 21.724], [2.96, 7.906, 23.31], [5.383, 9.62, 20.033], [10.476, 8.093, 17.638], [9.467, 7.905, 21.725], [7.844, 1.045, 14.746], [2.956, 0.906, 23.307], [6.735, 0.908, 21.921], [1.159, 2.837, 17.253], [0.374, 9.656, 22.205], [5.625, 6.157, 22.209], [9.72, 7.902, 19.511], [4.033, 7.751, 19.533], [9.461, 0.912, 21.722], [1.489, 4.408, 21.92], [9.5, 9.66, 23.673], [9.498, 2.66, 23.674], [5.581, 6.311, 20.133], [9.502, 6.157, 23.68], [5.303, 0.929, 18.101], [10.243, 8.519, 14.126], [6.556, 9.729, 18.293], [6.639, 5.785, 18.525], [6.739, 4.409, 21.919], [2.848, 2.813, 16.055], [0.206, 9.646, 20.064], [10.414, 2.581, 15.785], [4.21, 0.907, 21.724], [7.061, 6.157, 23.738], [4.251, 9.658, 23.682], [8.614, 6.334, 18.631], [3.976, 0.897, 19.625], [8.206, 0.908, 23.306], [6.564, 9.322, 16.314], [4.251, 6.155, 23.678], [8.21, 7.906, 23.309], [1.494, 7.907, 21.919], [2.957, 4.405, 23.309], [7.058, 2.659, 23.736], [6.741, 7.906, 21.92], [5.621, 2.658, 22.208], [7.06, 9.656, 23.735], [8.519, 2.846, 15.135], [2.96, 9.652, 19.178], [5.622, 9.656, 22.209], [4.74, 1.624, 15.402], [7.81, 1.06, 18.816], [0.371, 2.658, 22.205], [7.558, 9.093, 13.306], [8.208, 4.408, 23.308], [1.485, 0.907, 21.918], [9.659, 0.817, 19.522], [0.373, 6.158, 22.209], [5.25, 2.598, 20.12], [6.538, 2.607, 18.367], [4.216, 7.913, 21.727], [4.248, 2.657, 23.677], [4.745, 3.959, 14.675], [0.144, 6.152, 20.14], [9.642, 6.172, 16.337], [8.199, 7.434, 15.193], [5.223, 4.29, 18.168], [10.354, 2.671, 20.016], [2.744, 2.446, 19.174], [10.31, 4.351, 17.737], [3.443, 8.304, 14.061], [6.152, 0.058, 14.256], [1.671, 9.479, 17.362], [2.851, 0.493, 16.473], [5.617, 3.129, 11.879], [6.601, 3.542, 14.41], [1.24, 6.138, 16.032], [8.193, 9.1, 19.196], [4.94, 6.814, 12.872], [0.98, 8.582, 13.53], [3.495, 1.599, 15.955], [6.879, 5.848, 16.572], [4.433, 8.746, 14.887], [10.312, 2.785, 10.509]]}, "structure_after_r2SCAN": {"cell_angstrom": [10.5, 10.5, 29.0], "elements": "O Si O Si O O O Si Si Si Si O O O O O O O Si O O O O O O O O Si Si O O O Si Si Si Si O O O O O Si O Si Si O O Si O O O Si Si Si O O Si O O O O O O O O O O Si Si O O Si O O O O Hf O Hf O Hf O O O O O O O Hf O O O O Hf O Hf Hf Hf Hf Hf O O O O O O O O Hf Hf O O O O O O O O Hf Hf O O Hf O Hf O O Hf O Hf O Hf O O Hf O Hf O Hf Hf O Hf O O Ce O Ce O O O O O B Ce Ce O O O O O B B B O O O", "tags": "1110001101110111100011001101110100101100111100011110000000010000010000011221121111111212211212212211222212111121112221121222222221121121221211221111111111111111111111", "positions_angstrom": [[2.145, 4.068, 17.596], [4.234, 2.031, 11.961], [7.222, 2.672, 9.939], [8.991, 2.382, 6.365], [5.299, 9.043, 7.264], [9.316, 6.219, 5.279], [4.795, 0.578, 12.458], [9.478, 1.474, 11.014], [4.609, 7.704, 7.847], [0.263, 4.284, 10.328], [7.116, 3.024, 11.528], [1.862, 10.182, 10.164], [9.418, 9.768, 7.626], [10.37, 0.317, 11.697], [6.902, 5.67, 9.638], [1.929, 8.22, 14.382], [4.268, 5.136, 9.608], [3.86, 3.095, 8.152], [1.38, 1.75, 6.724], [6.755, 5.609, 5.271], [3.619, 2.889, 13.197], [4.891, 7.607, 9.429], [10.026, 8.776, 5.278], [5.055, 3.831, 6.012], [7.831, 4.439, 11.859], [8.771, 0.691, 9.792], [8.08, 2.36, 7.719], [5.422, 6.18, 10.04], [9.13, 4.969, 12.672], [8.995, 6.574, 12.785], [10.437, 7.407, 7.477], [8.339, 1.976, 12.124], [5.292, 5.45, 5.945], [2.692, 6.386, 6.296], [2.676, 0.893, 9.463], [8.342, 5.941, 8.905], [5.356, 6.313, 11.621], [9.666, 5.293, 9.608], [0.071, 2.704, 6.637], [8.96, 0.892, 5.66], [1.762, 4.339, 9.67], [0.63, 9.565, 10.969], [9.097, 4.289, 14.171], [8.586, 7.752, 13.811], [9.948, 10.167, 6.128], [8.339, 5.241, 7.464], [8.464, 3.611, 5.446], [7.628, 1.47, 8.96], [5.459, 5.984, 13.894], [1.072, 8.607, 12.204], [0.052, 4.692, 11.908], [4.161, 2.634, 6.63], [5.199, 0.071, 7.779], [8.218, 5.172, 5.845], [0.951, 0.298, 6.126], [2.693, 2.35, 5.958], [10.4, 7.28, 5.846], [2.547, 5.174, 7.389], [3.906, 0.121, 8.757], [10.287, 8.671, 9.912], [8.208, 7.57, 8.745], [5.4, 6.366, 7.312], [3.919, 6.022, 5.262], [6.625, 0.3, 8.487], [1.715, 1.569, 8.287], [3.216, 1.861, 10.666], [4.995, 1.237, 6.653], [9.597, 8.398, 8.476], [3.162, 4.442, 8.717], [3.12, 7.67, 7.19], [1.366, 6.71, 5.444], [2.357, 5.372, 16.62], [7.219, 2.414, 16.35], [1.497, 8.922, 23.422], [1.498, 5.424, 23.426], [3.557, 7.121, 12.951], [3.439, 3.624, 19.221], [1.495, 1.922, 23.422], [5.963, 7.048, 15.552], [7.318, 3.406, 18.954], [9.258, 3.78, 19.284], [3.674, 5.26, 15.7], [2.783, 5.455, 19.661], [0.14, 0.202, 17.663], [2.6, 6.818, 17.422], [3.902, 3.674, 21.413], [5.468, 7.116, 17.71], [9.152, 3.68, 21.411], [2.648, 7.173, 22.998], [5.096, 8.888, 19.761], [10.29, 7.38, 17.402], [9.155, 7.172, 21.413], [7.82, 0.403, 14.412], [2.644, 0.172, 22.995], [6.423, 0.175, 21.609], [0.941, 2.102, 16.926], [0.062, 8.922, 21.893], [5.313, 5.424, 21.897], [9.482, 7.194, 19.238], [3.776, 7.072, 19.215], [9.148, 0.179, 21.41], [1.177, 3.674, 21.608], [9.188, 8.926, 23.361], [9.186, 1.927, 23.362], [5.267, 5.556, 19.769], [9.19, 5.424, 23.368], [5.021, 0.229, 17.864], [10.076, 8.468, 14.102], [6.351, 9.144, 18.113], [6.35, 5.112, 18.146], [6.427, 3.675, 21.607], [2.625, 2.347, 15.774], [-0.001, 8.909, 19.772], [10.218, 1.958, 15.449], [3.898, 0.174, 21.412], [6.749, 5.424, 23.425], [3.939, 8.925, 23.37], [8.308, 5.706, 18.313], [3.669, 0.242, 19.33], [7.894, 0.174, 22.994], [6.49, 8.963, 16.147], [3.939, 5.422, 23.366], [7.898, 7.173, 22.996], [1.182, 7.173, 21.606], [2.644, 3.672, 22.996], [6.746, 1.926, 23.423], [6.429, 7.172, 21.608], [5.309, 1.925, 21.896], [6.748, 8.923, 23.423], [8.336, 2.242, 14.722], [2.697, 8.986, 18.831], [5.31, 8.923, 21.897], [4.576, 1.12, 15.381], [7.54, 0.461, 18.486], [0.059, 1.924, 21.893], [7.215, 8.484, 13.392], [7.896, 3.674, 22.996], [1.173, 0.173, 21.606], [9.361, 0.033, 19.216], [0.061, 5.425, 21.897], [4.965, 1.932, 19.793], [6.231, 1.931, 17.99], [3.904, 7.18, 21.415], [3.936, 1.924, 23.365], [4.852, 3.585, 14.814], [-0.17, 5.408, 19.828], [9.452, 5.452, 16.169], [8.153, 7.033, 15.234], [4.924, 3.612, 17.769], [10.036, 1.932, 19.714], [2.459, 1.798, 18.902], [10.027, 3.621, 17.454], [3.271, 7.847, 14.071], [5.926, -0.282, 14.1], [1.431, 8.832, 17.037], [2.514, 0.109, 16.324], [5.505, 2.968, 11.543], [6.563, 2.904, 13.838], [0.982, 5.532, 15.742], [8.066, 8.591, 18.985], [4.784, 6.473, 12.815], [0.832, 8.421, 13.52], [3.272, 1.148, 15.783], [6.559, 5.208, 16.177], [4.276, 8.248, 14.9], [10.297, 2.711, 10.362]]}, "run_times": ["melt and quench of 2 cells with the learned potential PET-MAD, 64 runs (166 atoms): 3,548 to 6,232 s each on 4 vCPUs (AMD EPYC, Intel Xeon).", "r²SCAN relaxation, 127 runs (166 atoms): 503 to 9,206 s each on 16 vCPUs (AMD EPYC, Intel Xeon).", "HSE06 single point, 4 runs (166 atoms): 653 to 1,732 s each on 16 vCPUs (AMD EPYC, Intel Xeon)."]}